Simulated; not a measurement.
{"title": "The residual resistivity of TaN (rock salt) with Si on sites of Ta, 5.8 for each 100 of all its sites, which is 12% of its Ta sites", "composition, at.%": {"Ta": 44.2, "N": 50.0, "Si": 5.8}, "the perfect crystal": "TaN (rock salt), Fm-3m (225)", "series": ["The residual resistivity of TaN (rock salt) with Si on sites of Ta", "The residual resistivity of TaN (rock salt) with defects, about 6 for each 100 of all the crystal's sites", "The residual resistivity of nitrides with Si on sites of the other element, about 6 for each 100 of all the crystal's sites"], "method": "The Kubo–Greenwood formula, summed by our own script on the levels and velocities of plane-wave PAW DFT in VASP 6.6.1, in r²SCAN, PBEsol and LDA, all on structures that PBEsol relaxed at 520 eV on 2×2×2 k-points. Each method has one self-consistent run on each cell, on 8 other inequivalent k-points, at 400 eV, with a Gaussian smearing of 0.1 eV and the PBE PAW datasets N, Si and Ta. The runs have no spin, and no moments were tried. A periodic cell conducts perfectly by itself, so each one's conductivity, as a mean over directions, was summed with an added scattering rate η of 0.1 to 0.5 eV (a Lorentzian's half width), and fitted to 1/(ρ + aη) + cη. The result is the cells' mean ρ, and the extrapolation is our own. The atoms are at rest, so it leaves out phonons, as well as grain boundaries, surfaces, spin–orbit coupling and localisation beyond the cell.", "structures found by": "Three supercells of different shapes each had 104 Ta and 104 N sites. In each, 12 random Ta atoms were replaced by Si. Each cell was shaken and relaxed on the learned potential PET-MAD, and PBEsol then relaxed its atoms and its cell. The disorder is frozen in, and wasn't annealed. We didn't calculate whether the crystal would hold so much, or would hold it in this form, so a real film may instead have other defects, clusters or a second phase.", "our tests": "We compared about 680 of our results with about 3 defects for each 100 sites, in PBEsol, with the dilute limit by another method and program, which they needn't match exactly. In hosts with ample carriers, about 530 defects with no spin gave a median of 0.99 times that limit, with four fifths between 0.78 and 1.22 times, and all between 0.3 and 2.5. Another 70 weak scatterers, whose limit is under 5 µΩ·cm, gave 0.8 to 2.3 times, and 34 that were run with spin 0.2 to 1.9. In semimetals and other hosts with few carriers, 46 gave 0.1 to 3.3 times. That leaves out the cases that we call unresolved and ten whose guests lay in another place, and no larger amount was compared. The functionals share these errors, so their spread is no bound on them.", "lab check": "This method narrowly passed its lab check on crystals. r²SCAN (or PBEsol, for three with moments) was off by a factor of 1.32 on average, where our limit for passing is 1.35, against the measured residual resistivities of 21 crystals with 2 to 26% of vacancies or solutes. It gave 0.6 to 1.3 times the measured value, but 3.5 times for one nitride whose perfect crystal is unstable. It put in the right order all ten pairs that differ only in amount, and whose measured values differ by over 20%. None had interstitials or exchanged atoms, and none was of NiAl, TiN, Ru, Mo, Rh or Ir.", "doubts": ["Some of these results are doubtful; see the notes after them."], "the methods' range, as % of their mean": 10, "each element's rough share of the states at the Fermi level within the atoms' spheres, in r²SCAN, %": {"Ta": 86, "N": 13, "Si": 1}, "the first cell": {"vectors, Å": [[10.928, 6.485, -0.017], [-6.592, 8.724, -6.566], [-4.385, 6.48, 10.85]], "atoms, Å": [["N", -2.18, 4.38, 0.02], ["N", -4.43, 10.85, -4.65], ["N", -1.93, 13.07, -4.46], ["N", 6.55, 6.25, 2.2], ["N", 8.73, 8.8, 2.13], ["N", 0.14, 4.34, 2.15], ["N", 2.02, 10.86, -2.13], ["N", 4.4, 13.14, -2.14], ["N", -4.51, 8.72, -2.25], ["N", 0.11, 6.49, -0.03], ["N", 2.16, 8.44, -0.11], ["N", 4.34, 10.86, -0.12], ["N", -4.36, 6.48, -0.07], ["N", 2.14, 6.53, 2.26], ["N", 4.46, 8.79, 2.18], ["N", 6.57, 10.87, 2.17], ["N", -2.84, 6.62, 2.16], ["N", -4.44, 13.06, -2.12], ["N", 4.43, 6.52, 4.24], ["N", 6.67, 8.5, 4.21], ["N", -2.22, 4.4, 4.31], ["N", -2.29, 10.81, -1.88], ["N", -0.01, 13.01, -2.59], ["N", 2.12, 15.21, -2.43], ["N", -6.49, 10.94, -1.45], ["N", -2.19, 8.94, 0.01], ["N", -0.26, 10.85, 0.04], ["N", 2.13, 12.88, -0.08], ["N", 4.29, 15.26, 0.01], ["N", -4.15, 10.82, -0.03], ["N", 0.13, 8.71, 2.14], ["N", 2.09, 10.86, 2.27], ["N", 4.97, 13.08, 2.18], ["N", -4.4, 9.05, 2.11], ["N", 0.07, 6.48, 4.54], ["N", 2.16, 8.63, 4.33], ["N", 4.47, 10.92, 4.18], ["N", -4.37, 6.33, 4.34], ["N", 1.8, 6.58, 6.53], ["N", 4.45, 8.55, 6.53], ["N", 6.39, 10.85, 6.59], ["N", -1.87, 6.53, 6.46], ["N", -2.22, 12.71, 0.0], ["N", -0.2, 15.22, 0.09], ["N", 2.29, 17.31, 0.03], ["N", -6.61, 13.29, -0.05], ["N", -2.21, 10.83, 1.96], ["N", -0.06, 13.04, 2.03], ["N", 2.05, 15.18, 2.02], ["N", -6.46, 10.83, 1.84], ["N", -2.78, 8.67, 4.25], ["N", 0.1, 10.86, 4.76], ["N", 2.04, 12.98, 4.22], ["N", -5.95, 8.64, 4.28], ["N", -4.4, 10.85, 4.34], ["N", 0.03, 8.81, 6.55], ["N", 1.93, 10.93, 6.66], ["N", 4.46, 12.95, 6.62], ["N", -4.44, 8.67, 6.46], ["N", -6.68, 15.27, 1.81], ["N", 2.16, 9.43, 8.73], ["N", 4.23, 11.04, 8.56], ["N", 6.34, 12.96, 8.62], ["N", -4.39, 12.37, 2.1], ["N", -2.25, 15.24, 2.07], ["N", -0.23, 17.38, 2.04], ["N", -8.62, 12.97, 2.06], ["N", -2.31, 13.0, 4.36], ["N", -0.03, 15.11, 4.61], ["N", 2.03, 17.46, 4.32], ["N", -6.59, 12.86, 4.35], ["N", -1.81, 10.83, 6.52], ["N", 0.0, 13.18, 6.49], ["N", 1.82, 15.18, 6.47], ["N", -6.41, 10.85, 6.51], ["N", -2.13, 8.62, 8.93], ["N", -0.06, 10.85, 8.49], ["N", 2.15, 12.88, 8.61], ["N", 4.41, 14.84, 8.52], ["N", -0.15, 4.39, -2.17], ["N", -6.84, 17.31, 4.39], ["N", 6.57, 4.36, 0.21], ["N", 8.72, 6.5, -0.61], ["N", 0.24, 2.14, 0.03], ["N", -4.4, 15.23, 4.38], ["N", -2.36, 17.44, 4.31], ["N", 0.01, 19.49, 4.32], ["N", -8.84, 15.44, 4.28], ["N", -4.49, 13.02, 6.35], ["N", -1.88, 15.11, 6.44], ["N", -0.01, 17.04, 6.44], ["N", -4.56, 6.51, -4.46], ["N", 2.13, 6.52, -2.09], ["N", 4.37, 8.7, -2.4], ["N", 6.37, 10.88, -2.28], ["N", -2.11, 6.39, -2.1], ["N", 2.16, 3.96, 0.0], ["N", 4.53, 6.52, -0.07], ["N", 6.55, 8.71, -0.12], ["N", -2.06, 8.69, -4.43], ["N", -0.06, 11.07, -4.46], ["N", 1.85, 13.03, -4.41], ["N", 4.39, 15.11, -4.4], ["N", -0.11, 8.74, -2.15], ["Si", 2.22, 2.11, 0.0], ["Si", -0.03, 13.04, -4.48], ["Si", -2.23, 10.84, 0.05], ["Si", -4.38, 6.11, 2.6], ["Si", -0.03, 6.37, 6.48], ["Si", -6.92, 10.53, 0.16], ["Si", -4.61, 10.73, 1.66], ["Si", -4.38, 9.16, 3.89], ["Si", 0.03, 10.65, 6.62], ["Si", 2.4, 11.13, 8.42], ["Si", 4.53, 12.97, 8.47], ["Si", -0.03, 15.11, 6.51], ["Ta", 6.67, 8.74, -2.25], ["Ta", 10.83, 6.49, -0.03], ["Ta", 4.32, 4.34, -0.05], ["Ta", 6.71, 6.54, 0.05], ["Ta", 8.8, 8.61, -0.11], ["Ta", 0.14, 8.7, -4.31], ["Ta", 2.14, 10.81, -4.35], ["Ta", 4.19, 12.9, -4.35], ["Ta", -2.32, 4.21, -2.16], ["Ta", 0.03, 6.58, -2.3], ["Ta", 2.11, 8.69, -2.29], ["Ta", 4.19, 10.95, -2.3], ["Ta", 0.02, 4.31, -0.05], ["Ta", 2.3, 6.27, 0.07], ["Ta", 4.3, 8.69, 0.01], ["Ta", 6.57, 10.89, -0.14], ["Ta", 0.0, 2.15, 2.24], ["Ta", 2.31, 4.3, 2.18], ["Ta", 4.35, 6.54, 2.06], ["Ta", 6.58, 8.52, 2.04], ["Ta", -4.32, 8.69, -4.38], ["Ta", -2.26, 10.87, -4.27], ["Ta", 2.15, 15.25, -4.56], ["Ta", -4.29, 6.56, -2.28], ["Ta", -2.29, 8.63, -2.19], ["Ta", -0.15, 10.92, -2.25], ["Ta", 2.19, 13.04, -2.25], ["Ta", 4.28, 15.37, -2.25], ["Ta", -2.12, 6.54, 0.13], ["Ta", 0.02, 8.68, -0.03], ["Ta", 2.16, 10.68, 0.04], ["Ta", 4.34, 13.02, 0.1], ["Ta", -2.04, 4.54, 2.18], ["Ta", -0.04, 6.56, 2.19], ["Ta", 2.3, 8.71, 2.03], ["Ta", 4.21, 11.01, 2.05], ["Ta", -0.02, 4.19, 4.32], ["Ta", 2.28, 6.48, 4.45], ["Ta", 4.44, 8.73, 4.37], ["Ta", 6.56, 10.62, 4.5], ["Ta", -4.48, 10.9, -2.25], ["Ta", -2.18, 13.0, -2.22], ["Ta", -0.03, 15.1, -2.14], ["Ta", 2.32, 17.38, -2.25], ["Ta", -4.34, 8.54, -0.17], ["Ta", -0.07, 13.05, -0.2], ["Ta", 1.98, 15.07, -0.2], ["Ta", -2.07, 8.62, 2.17], ["Ta", -0.08, 10.87, 2.3], ["Ta", 2.17, 13.02, 2.07], ["Ta", 4.16, 15.05, 2.25], ["Ta", -2.09, 6.63, 4.26], ["Ta", -0.05, 8.7, 4.3], ["Ta", 2.27, 10.81, 4.44], ["Ta", 4.26, 13.09, 4.29], ["Ta", -2.27, 4.36, 6.49], ["Ta", 2.23, 8.72, 6.61], ["Ta", 4.25, 10.75, 6.35], ["Ta", -4.36, 13.16, 0.05], ["Ta", -2.37, 15.11, -0.09], ["Ta", 0.04, 17.39, -0.13], ["Ta", -2.34, 13.06, 2.14], ["Ta", -0.11, 15.21, 2.29], ["Ta", 1.9, 17.35, 2.21], ["Ta", -2.09, 10.81, 4.33], ["Ta", -0.13, 12.96, 4.27], ["Ta", 2.11, 15.18, 4.28], ["Ta", -4.19, 6.54, 6.49], ["Ta", -2.23, 8.69, 6.35], ["Ta", 2.24, 13.09, 6.34], ["Ta", 4.33, 15.16, 6.35], ["Ta", -2.26, 6.46, 8.64], ["Ta", 0.13, 8.67, 8.77], ["Ta", -6.43, 13.15, 2.15], ["Ta", -4.44, 15.26, 2.16], ["Ta", -2.42, 17.35, 2.12], ["Ta", 0.08, 19.51, 2.13], ["Ta", -6.73, 10.7, 4.4], ["Ta", -4.47, 13.08, 4.12], ["Ta", -2.16, 15.22, 4.27], ["Ta", -0.15, 17.27, 4.27], ["Ta", -4.21, 10.82, 6.55], ["Ta", -2.25, 12.96, 6.52], ["Ta", 2.23, 17.3, 6.42], ["Ta", -4.33, 8.68, 8.64], ["Ta", -2.28, 10.8, 8.67], ["Ta", -0.15, 13.01, 8.69], ["Ta", -8.74, 13.17, 4.21], ["Ta", -6.63, 15.1, 4.25], ["Ta", -4.53, 17.39, 4.16], ["Ta", -2.19, 19.65, 4.31], ["Ta", -6.7, 13.01, 6.55]]}, "notes_on_the_results": {"doubts": ["The perfect crystal should give zero, but gives 15 µΩ·cm in r²SCAN, 14 µΩ·cm in PBEsol and 13 µΩ·cm in LDA, as the fit can take low transitions between a crystal's own bands for scattering, and a distorted host may truly scatter. This value may be too high by about as much.", "Even with no defects, the shaken crystal's atoms ended 0.14 Å (rms) from the sites that another functional gave, so the host is unstable, or its structure depends on the functional. Its own distortion is in these values and in the perfect crystal's.", "In a test in PBEsol, a small cell of this perfect crystal distorted by itself, so part of the value may come from the host's own distortion. ", "In the relaxation up to 8 of a cell's atoms on sites moved by over 0.6 Å, so many of its defects may have changed their form, and the name says only how they began."]}, "run_times": ["relaxations with the learned potential PET-MAD, and not DFT, 4 runs (208 atoms): 75 to 127 s each on 4 vCPUs (AMD EPYC, Intel Xeon).", "PBEsol relaxation, in VASP, 10 runs (208 atoms): 1,986 to 4,936 s each on 32 vCPUs (AMD EPYC).", "r²SCAN single point with optical matrix elements, in VASP, 6 runs (208 atoms): 1,016 to 1,878 s each on 32 vCPUs (AMD EPYC).", "PBEsol single point with optical matrix elements, in VASP, 6 runs (208 atoms): 838 to 1,372 s each on 32 vCPUs (AMD EPYC, Intel Xeon).", "LDA single point with optical matrix elements, in VASP, 6 runs (208 atoms): 778 to 1,285 s each on 32 vCPUs (AMD EPYC, Intel Xeon)."]}